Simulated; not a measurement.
{"formula": "C7H9N", "space_group": "Fdd2", "property": "band gap", "method": {"name": "HSE06, without phonons or spin–orbit coupling, but for the values that name the coupling", "program": "dft", "known_error": "In our tests on crystals of molecules or rare-gas atoms, HSE06's gap was 2 to 4.6 eV narrower than our G₀W₀'s and 3.8 narrower than one measured band gap, though 0.3 above one edge of absorption."}, "notes": ["HSE06's band edges were sought on its k-mesh, at points where the ground state's bands lie at or near their edges, and where its own levels pointed to a narrower gap. So a place that symmetry doesn't fix is usually taken from those bands, and is only rough.", "Coordinates of k are in the reciprocal axes of the conventional cell."], "structure": {"cell": {"a": 13.557, "b": 14.45, "c": 6.193}, "sites": [["C", "8a", 0, 0, 0], ["C", "16b", 0.0206, 0.0805, 0.886], ["C", "16b", 0.0196, 0.078, 0.6609], ["C", "16b", 0.039, 0.1622, 0.5267], ["H", "8a", 0, 0, 0.1756], ["H", "16b", 0.0376, 0.1445, 0.9695], ["H", "16b", 0.0306, 0.3108, -0.0367], ["H", "16b", 0.0852, 0.1446, 0.3882], ["H", "16b", 0.0754, 0.2166, 0.6191], ["N", "8a", 0, 0, 0.552]], "relaxed_in": "r²SCAN+rVV10", "starting_structure": "a measured one from the Crystallography Open Database"}, "values": {"band_gap_eV": 5.24, "gap_type": "indirect, but nearly direct", "valence_top_at": "near k = (0, 0, 0.67)", "conduction_bottom_at": "Γ", "least_direct_gap_eV": 5.25, "least_direct_gap_at": "Γ", "band_gap_with_spin_orbit_eV": 5.24}, "ground_state": {"method": "r²SCAN+rVV10", "program": "dft", "energy_above_hull_meV_per_atom": 123, "band_gap_eV": 4.2, "magnetic_order": "none"}, "notes_on_the_results": {"notes": ["Spin–orbit coupling doesn't change the gap in r²SCAN on this structure, and so is taken not to change HSE06's.", "The remaining notes are on the crystal's structure and ground state.", "Its volume ends 6% smaller than in the measured structure from which it began. The calculation leaves out thermal and zero-point expansion."]}, "run_times": {"this_property": ["HSE06 single point with band energies (34 atoms, 3×3×3 k-mesh, bands at 6 k-points): 24 s on 16 vCPUs (AMD EPYC).", "r²SCAN single point (34 atoms, 32 k-points): 11 s on 4 vCPUs (AMD EPYC).", "r²SCAN single point (34 atoms, 160 k-points): 10 s on 16 vCPUs (AMD EPYC).", "r²SCAN single point with band energies, 2 runs (34 atoms, 32 k-points): 9 s (bands at 63 k-points) and 13 s (bands at 49 k-points) on 16 vCPUs (AMD EPYC).", "r²SCAN+SOC single point with band energies (34 atoms, 32 k-points, with a search for the band edges over many further k-points): 35 s on 16 vCPUs (AMD EPYC).", "Together these used 25 vCPU-minutes.", "Of these, the runs added for a study of the band edges with spin–orbit coupling (methods run: r²SCAN, r²SCAN+SOC) used 19 vCPU-minutes.", "A calculation may also rest on runs that weren't added for it."]}}